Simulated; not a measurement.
{"formula": "La2RhPt4Sn3", "space_group": "P-4m2", "property": "orbital make-up of the electronic states", "method": {"name": "r²SCAN, with Löwdin's projections of the states", "program": "our DFT code", "known_error": "In our tests on 61 crystals, our DFT code and VASP agreed within 0.05 eV on a centre and 1 point on a share nine times in ten, but another choice of orbitals often changes a share by 10 to 60% of itself, and typically moves a centre by 0.1 eV, or by 0.3 for an early metal's d and 0.7 for a metal's p."}, "notes": ["Our DFT code projects the states on free atoms' orbitals, made orthogonal by Löwdin's method, and our own script averages over energy, so counts and shares are approximate.", "A shell's centre is the mean energy of the middle 80% of its filled states, over all its element's atoms, and its marks are the means around their 10% and 90% points. Its count includes its share of the bonds, so a formally empty shell has one too.", "Energies are from the Fermi level, and states are counted down to −12 eV, or −17 for La 5d, Sn 5s and Sn 5p. A shell may have gaps between its marks, so its centre is a mean and needn't be a level. Weight in a distant band can pull a mark far out, and the centre too.", "Densities of states are of both spins, and are converged to about 5%, except beside narrow peaks and in dips. Those at the Fermi level are averaged over about 0.1 eV, so beside a steep edge they take in its tail.", "The rest of the states lies in shells that aren't named, such as most elements' outer s, or in no orbital, as between the atoms. Most metals' empty p shells aren't projected on, so their neighbours' counts and shares take in part of that weight.", "The d shell of La is wide enough to take in part of the neighbours' states, so its weight in the filled states and at the Fermi level can be too high.", "The f shell of La is empty in the free atom, so its count is mixed in from other states, and its weight in the filled states and at the Fermi level depends much on the projection.", "These states are calculated without spin–orbit coupling, which would split Pt 5d and Sn 5p."], "structure": {"cell": {"a": 4.181, "c": 12.309}, "sites": [["La", "2g", 0, 0.5, 0.2257], ["Rh", "1a", 0, 0, 0], ["Pt", "1c", 0.5, 0.5, 0.5], ["Pt", "1d", 0, 0, 0.5], ["Pt", "2g", 0, 0.5, 0.8458], ["Sn", "1b", 0.5, 0.5, 0], ["Sn", "2g", 0, 0.5, 0.6329]], "relaxed_in": "r²SCAN", "starting_structure": "a calculated one from the Alexandria database"}, "values": {"filled_shells": {"La 5d": {"electrons_per_atom": 2.1, "centre_eV": -2.93, "lower_mark_eV": -6.7, "upper_mark_eV": -0.5}, "La 4f": {"electrons_per_atom": 0.2, "centre_eV": -2.07, "lower_mark_eV": -4.5, "upper_mark_eV": -0.3}, "Rh 4d": {"electrons_per_atom": 8.5, "centre_eV": -1.82, "lower_mark_eV": -4.1, "upper_mark_eV": -0.6}, "Pt 5d": {"electrons_per_atom": 9.0, "centre_eV": -3.7, "lower_mark_eV": -5.2, "upper_mark_eV": -1.9}, "Sn 5s": {"electrons_per_atom": 1.4, "centre_eV": -8.19, "lower_mark_eV": -9.6, "upper_mark_eV": -2.5}, "Sn 5p": {"electrons_per_atom": 2.7, "centre_eV": -3.65, "lower_mark_eV": -5.9, "upper_mark_eV": -0.7}}, "states_at_the_fermi_level_per_eV_per_atom": 0.55, "mean_states_per_eV_per_atom_in_ranges_from_the_fermi_level": {"−1.5 to 0 eV": 0.72, "−0.3 to 0 eV": 0.47, "0 to 0.3 eV": 0.61, "0 to 1.5 eV": 0.53}, "shares_at_the_fermi_level_percent": {"Pt 5d": 31, "Sn 5p": 23, "La 5d": 17, "Rh 4d": 13, "La 4f": 3, "Sn 5s": 3, "the rest": 10}, "states_at_the_fermi_level_per_eV_per_atom_of_its_element": {"La 5d": 0.45, "La 4f": 0.094, "Rh 4d": 0.7, "Pt 5d": 0.42, "Sn 5s": 0.058, "Sn 5p": 0.41}}, "ground_state": {"method": "r²SCAN", "program": "our DFT code", "energy_above_hull_meV_per_atom": 112, "magnetic_order": "none"}, "notes_on_the_results": {"notes": ["Within 1.5 eV of the Fermi level the density of states, per eV and atom and averaged over about 0.1 eV, is highest (1.15) at −1.30 eV. It stays above half of that from −1.83 to −0.98 eV, which reaches beyond those 1.5 eV. Within 1.5 eV of the Fermi level it is lowest (0.30) at the upper end of that range."]}, "run_times": {"this_property": ["Our DFT code, r²SCAN single point with density of states (10 atoms, 243 k-points, 1,536-point k-mesh for the density of states): 44 s on 16 vCPUs (AMD EPYC)."]}}